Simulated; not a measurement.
{"formula": "Ca3AsN", "space_group": "Pnma", "property": "point defect", "of": {"defect": "La on Ca's site", "site": ["Ca", "4c", 0.0062, 0.25, 0.0396]}, "method": {"name": "r²SCAN supercell at one k-point, searched from several starting structures in PBEsol, corrected for its size, and set against HSE06's band edges", "program": "VASP 6.6.1, with our DFT code for the band edges and the permittivity, and pydefect 0.10.1 for the correction"}, "notes": ["The remaining notes are on the crystal's structure and ground state.", "The gap in r²SCAN is typically 20 to 30% too narrow, by our tests."], "caution": "Some of these results are doubtful; see the notes after them.", "values": {"host_band_gap_eV": 1.7, "stable_charges": [1, 0], "further_charges_may_be_stable": true, "transition_levels": [{"charges": "+1/0", "above_valence_band_eV": null, "below_conduction_band_eV": null}], "formation_energy_with_fermi_level_at_valence_band_top_eV": {"+1": -1.15, "0": null, "-1": 2.54}, "formation_energy_with_fermi_level_in_mid_gap_eV": -0.3, "growth_for_these_energies": {"favours_the_defect": "most", "chemical_potentials_from_elements_at_0_K_eV": {"La": -0.12, "Ca": 0.0}, "in_equilibrium_with": ["elemental Ca", "solid LaAs from the Materials Project", "solid La₇AsN₅ (structure by analogy)"]}, "unpaired_electrons": {"+1": 0, "0": 1}}, "structure": {"cell": {"a": 6.699, "b": 9.502, "c": 6.701}, "sites": [["Ca", "4c", 0.0062, 0.25, 0.0396], ["Ca", "8d", 0.2186, 0.0204, 0.7186], ["As", "4c", 0.4834, 0.25, -0.0019], ["N", "4a", 0, 0, 0]], "relaxed_in": "r²SCAN", "starting_structure": "a measured one from the Crystallography Open Database"}, "ground_state": {"method": "r²SCAN", "program": "our DFT code", "energy_above_hull_meV_per_atom": 0, "magnetic_order": "none"}, "notes_on_the_results": {"notes": ["Charges from +1 to −1 were calculated, in a supercell of 60 atoms whose images lie 9.5 Å apart. There, at one mean-value k-point, away from Γ, VASP relaxed ten defect structures with PBEsol, and then, with r²SCAN, the best at each charge that the defect held. A relaxation stops, often at its first step in the second functional, once it is predicted to gain under 4 meV more in the first or 8 meV in the second, and that gain is counted. One that runs out of steps may have up to 50 meV left. The size correction (after Kumagai and Oba) uses a static permittivity of 23 to 26 by axis. Of two sites it is on the one that is lowest at a charge of +1, by 0.02 eV in PBEsol. Its other charges were started only there, and on another site its levels may differ.", "Aligned by the mean electrostatic potential, HSE06's valence-band top lies 0.32 eV below r²SCAN's, and its conduction-band bottom 0.13 eV above r²SCAN's, whose gap is 1.25 eV with the supercell's settings. Unless it is said below, a deep level stays put while those edges move, so its depth changes by that edge's shift.", "It isn't known whether the defect can turn negative.", "At a charge of +1, it has 2 N at 2.38 Å and 2 As at 3.10 to 3.19 Å, where Ca had 2 N at 2.39 Å and 2 As at 3.10 to 3.21 Å. At a charge of 0, with one unpaired electron and 34% of the atoms' spin on one La, it has 2 N at 2.40 Å and 2 As at 3.20 to 3.30 Å, where Ca had 2 N at 2.39 Å and 2 As at 3.10 to 3.21 Å.", "Where La has a partly filled d or f shell, its levels are less sure, since r²SCAN misplaces such a shell. At a charge of −1 the extra electrons spread widely from each of the search's usual starting structures that settled in PBEsol, whose conduction band lies too low. So three distorted starting structures were relaxed again at a k-point where that band lies 0.46 eV higher. None gave a settled structure with those electrons localised in the gap. A DX centre isn't ruled out.", "At a charge of 0 the electron settles on La, whose empty 4f levels r²SCAN puts too low, so that charge's energy and levels aren't settled.", "These numbers aren't settled, and are only for information. With the Fermi level at the valence-band top, the formation energy came out at 0.44 eV at a charge of 0. Counted from the valence-band top, the runs put the level (+1/0) at 1.59 eV.", "N₂ is taken as no richer than at 1000 K and 1 bar, and all else is at 0 K. With the Fermi level less than 1.15 eV above the valence-band top its energy is below zero, so it would form until it had pushed the Fermi level back.", "At a charge of −1, where it isn't stable, the last carriers may be the band's own, which only so small a cell holds near the defect. Only the nearest neighbours are listed, so longer bonds may be left out."], "on_the_method": {"known_error": "Twenty donors' levels were 0.15 eV from measured ones on average, but the seven deeper than 0.1 eV were 0.4 off and the worst 1.4; formation energies were 0.5 eV off for Schottky and Frenkel pairs, nearly all in halides, and a like calculation of neutral oxygen vacancies was 0.8 eV off."}}, "run_times": {"this_property": ["Our DFT code, r²SCAN single point (20 atoms, 24 k-points): 12 s on 4 vCPUs (Intel Xeon).", "Our DFT code, HSE06 single point (20 atoms, 32 k-points): 69 s on 32 vCPUs (Intel Xeon).", "Our DFT code, r²SCAN single point with band energies (20 atoms, 54 k-points, bands at 4 k-points): 23 s on 4 vCPUs (Intel Xeon).", "Our DFT code, r²SCAN DFPT Γ-point phonons, permittivity and Born charges with their ground state (20 atoms, 72 k-points, further k-points of its own for the field's response): 3.4 min on 16 vCPUs (AMD EPYC).", "pydefect, finite-size charge corrections, 10 runs: 2 to 3 s each on 4 vCPUs (AMD EPYC), summing to 24 s.", "Its runs, timed or not, include those on the perfect crystal, and any on an element, but not those behind its hull of competing phases."]}}